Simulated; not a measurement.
{"formula": "GeSi", "crystal": "ordered SiGe", "space_group": "F-43m", "property": "how much a point defect lowers the lattice thermal conductivity", "of": {"defect": "In on Ge's site", "site": "4a (0, 0, 0)", "charge": -1, "unpaired_electrons": 0, "guest's_distance_from_that_site_in_r²SCAN_Å": 0.0, "masses_amu": {"In": 114.8, "Ge": 72.6}, "1e20_per_cm3_as_percent_of_the_atoms": 0.21}, "series": ["Defects on Ge's site in ordered SiGe, at a charge of −1, as scatterers of heat", "In on Ge's site in ordered SiGe, at each charge, as a scatterer of heat", "In on Ge's site in different crystals, at a charge of −1, as a scatterer of heat"], "method": {"programs": "VASP 6.6.1 for the forces, phono3py 4.13 for three-phonon scattering and the Boltzmann equation, FourPhonon 1.3 for four-phonon scattering, and our own scripts for the sum over the three lowest branches, isotope scattering (by Tamura's formula), relaxations, force constants and T-matrix", "steps": ["The defect's spin and starting structure were taken from a separate search of ours in VASP, among several structures. By that search's energies in r²SCAN, set against HSE06's band edges, this is its stable charge for Fermi levels from 0.14 to 1.09 eV above the valence-band top, in a gap of 1.09 eV.", "It was relaxed in r²SCAN in supercells of 64 and 216 sites, and from r²SCAN's structure in HSE06 and in PBEsol in 64, each at that method's own lattice constants, in a uniform background charge. Since one k-point can distort a defect in the small supercell, r²SCAN relaxed it there with 4 symmetric ones, and the force that one alone then leaves was taken out of the other two methods' relaxations. Its distances and stretching constants are given for the large supercell in r²SCAN, and for the small one in the other two.", "In each of those, force constants were calculated for the guest and its first neighbours, and for any far-moved or spin-bearing atoms and their neighbours, by moves of ±0.02 Å, with symmetry used for equivalent atoms. In r²SCAN's small supercell that was done for the nearest 17 atoms, out to about the second neighbours, and every method takes the outer ones' part from there. HSE06 and PBEsol take the change from the small supercell to the large one from r²SCAN. Further out, to about 11 Å, the change in the force constants comes from the defect's strain and the pure crystal's third-order constants.", "Each phonon's rate of scattering is the T-matrix's, which holds to all orders for one defect in an endless crystal (after Mingo and others, 2010). It's averaged over the defect's orientations, multiplied by the concentration, and added to the phonon's other rates. A rate that is given for a frequency is a weighted mean over the phonons within about 12% of it, each scaled to it as the fourth power (or within about 20% and as the square, for the pure crystal's). So near a sharp resonance it can be far from the rate at that very frequency. Mass and bonds interfere, so their separate parts don't add up to the whole. A resonance here is a frequency at which one scattering channel's phase shift rises through an odd multiple of π/2, where that channel scatters as strongly as it can. It may be sharp or very broad, and is counted only if the shift goes on by at least 0.1π before it falls back. The shifts are found with the crystal's spectrum smoothed over about 0.2% of its highest frequency, so a resonance that needs a sharper feature of that spectrum, such as a flat band's edge, isn't counted. In 200 tests on coarser grids of frequencies and wavevectors, 96% gave the same result within 3%. In the others the lowest resonance moved by up to 60%, or was found on only one grid.", "The pure crystal was relaxed in each method, at 0 K and with no thermal expansion. HSE06's was relaxed in r²SCAN with the hybrid's change in the forces and stress added, as found in a supercell of 64 atoms.", "Its harmonic force constants come from moving each atom by ±0.02 Å, in r²SCAN in a supercell of 216 atoms. HSE06's and PBEsol's are those, plus the method's own difference from r²SCAN in 64 atoms. Each supercell has one k-point, away from Γ, and a cutoff of 420 eV. The host's Ge has its d shell in the PAW core. The dipoles' long-range part has VASP's Born charges in PBEsol, and the electronic permittivity in r²SCAN from our DFT code.", "Its third- and fourth-order constants were fitted to the forces in small, randomly shaken supercells, in r²SCAN and in PBEsol. HSE06 has no fit of its own. It takes r²SCAN's, with the third order multiplied by 1.01, the ratio of the two methods' cubic forces in one shaken supercell.", "The conductivity is the lattice's alone, with three-phonon, four-phonon and natural isotope scattering, and is a mean over directions unless one is named. Relaxation times were summed over a mesh of 29,791 wavevectors, except in the three lowest branches, which our own script summed over 6,000 distinct ones that crowd towards Γ. There the three- and four-phonon rates are interpolated, with the three-phonon ones near Γ calculated on meshes two and four times as fine. For longer waves than were calculated, both are taken to fall as the square of the frequency. What the full solution of the Boltzmann equation adds to the relaxation times' result was taken from a mesh of 9,261 wavevectors, and the tunnelling between branches was added."], "known_error": "This method missed our pass mark against measurements at 300 K. For 11 impurities that give few free carriers, r²SCAN's added thermal resistivity is typically off by a factor of 1.6, either way, where the mark was 1.5. The worst three are off by 2.5 to 3, and the conductivity itself typically by 22%. Of 21 pairs of their samples that differ clearly, 15 are in the right order. A twelfth impurity gave no result. It's much worse for dopants that give free carriers. For five in Si, 3C-SiC and GaN, the measured added resistivity is typically four times r²SCAN's, and can be far more, probably because the carriers' own scattering is left out. So these values aren't those of a crystal with that many free carriers. The change in the force constants is cut off beyond the nearest atoms, in every method alike. Against r²SCAN's own forces for a frozen sound wave, on ten dopants, that put the bonds' part of the scattering off by about 10% in the middle of the acoustic band, and by a typical factor of 1.5 (2.7 at worst) at the lowest frequencies tested, either way. Against published calculations of 12 defects, r²SCAN's added resistivity is within 40% for nine. For three shallow dopants it's about two to four times smaller than theirs, which we haven't explained."}, "results": {"r²SCAN": {"mean_conductivity_at_300_K_without_free_carriers_W_per_m_K": {"pure": 128, "1e17 per cm³": 128, "1e18 per cm³": 124, "1e19 per cm³": 106, "1e20 per cm³": 62.2, "1e21 per cm³": 27.8}, "defects_per_cm3_that_lower_it_by": {"a tenth": 4.5e+18, "half": 9.2e+19}, "with_1e20_defects_per_cm3": {"fall_at_300_K_percent": 51, "added_thermal_resistivity_at_300_K_m_K_per_kW": 8.3, "conductivity_at_300_K_with_part_of_the_scattering_W_per_m_K": {"the change of mass alone": 86.8, "the change of the bonds alone": 88.2}, "other_conductivities_W_per_m_K": {"at 200 K": {"pure": 194, "with_defects": 90.4}, "at 400 K": {"pure": 95.0, "with_defects": 49.3}, "at 600 K": {"pure": 61.1, "with_defects": 35.8}, "with boundaries that limit free paths to 20 nm, at 300 K": {"pure": 10.5, "with_defects": 8.2}, "with boundaries that limit free paths to 100 nm, at 300 K": {"pure": 29.5, "with_defects": 17.5}, "with boundaries that limit free paths to 1000 nm, at 300 K": {"pure": 73.1, "with_defects": 33.5}}, "below_which_half_of_the_heat_is_carried_by_relaxation_times_at_300_K": {"frequency_THz": {"pure": 2.1}, "free_path_nm": {"pure": 780}}, "mean_scattering_rates_of_phonons_at_300_K_per_ns": {"0.5 THz": {"by_the_defects": 0.0074, "by_their_mass_alone": 0.0033, "by_their_bonds_alone": 0.0037, "in_the_pure_crystal": 0.74}, "1 THz": {"by_the_defects": 0.15, "by_their_mass_alone": 0.062, "by_their_bonds_alone": 0.059, "in_the_pure_crystal": 1.9}, "1.5 THz": {"by_the_defects": 1.3, "by_their_mass_alone": 0.42, "by_their_bonds_alone": 0.34, "in_the_pure_crystal": 2.6}, "2 THz": {"by_the_defects": 19, "by_their_mass_alone": 2.5, "by_their_bonds_alone": 2.0, "in_the_pure_crystal": 4.0}, "3 THz": {"by_the_defects": 73, "by_their_mass_alone": 28, "by_their_bonds_alone": 53, "in_the_pure_crystal": 22}, "4 THz": {"by_the_defects": 49, "by_their_mass_alone": 16, "by_their_bonds_alone": 31, "in_the_pure_crystal": 33}}}, "lowest_resonance": "none up to 4.8 THz, below which over 90% of the pure crystal's heat is carried", "the_guest's_neighbours": [{"to": "4 Si", "distance_Å": 2.52, "stretching_constant_eV_per_Å2": 7.4}], "Ge's_neighbours_in_the_pure_crystal": [{"to": "4 Si", "distance_Å": 2.4, "stretching_constant_eV_per_Å2": 7.3}], "principal_stiffnesses_against_moving_that_atom_alone_eV_per_Å2": {"In": [11.0, 11.0, 11.0], "Ge in the pure crystal": [12.7, 12.7, 12.7]}}, "HSE06": {"mean_conductivity_at_300_K_without_free_carriers_W_per_m_K": {"pure": 133, "1e17 per cm³": 133, "1e18 per cm³": 129, "1e19 per cm³": 110, "1e20 per cm³": 65.2, "1e21 per cm³": 29.7}, "defects_per_cm3_that_lower_it_by": {"a tenth": 4.3e+18, "half": 9.3e+19}, "with_1e20_defects_per_cm3": {"fall_at_300_K_percent": 51, "added_thermal_resistivity_at_300_K_m_K_per_kW": 7.8, "conductivity_at_300_K_with_part_of_the_scattering_W_per_m_K": {"the change of mass alone": 90.8, "the change of the bonds alone": 91.4}, "other_conductivities_W_per_m_K": {"at 200 K": {"pure": 203, "with_defects": 95.7}, "at 400 K": {"pure": 99.5, "with_defects": 51.5}, "at 600 K": {"pure": 64.4, "with_defects": 37.4}, "with boundaries that limit free paths to 20 nm, at 300 K": {"pure": 10.7, "with_defects": 8.4}, "with boundaries that limit free paths to 100 nm, at 300 K": {"pure": 30.5, "with_defects": 18.0}, "with boundaries that limit free paths to 1000 nm, at 300 K": {"pure": 75.5, "with_defects": 34.4}}, "below_which_half_of_the_heat_is_carried_by_relaxation_times_at_300_K": {"frequency_THz": {"pure": 2.2}, "free_path_nm": {"pure": 810}}, "mean_scattering_rates_of_phonons_at_300_K_per_ns": {"0.5 THz": {"by_the_defects": 0.0073, "by_their_mass_alone": 0.0033, "by_their_bonds_alone": 0.0038, "in_the_pure_crystal": 0.68}, "1 THz": {"by_the_defects": 0.14, "by_their_mass_alone": 0.06, "by_their_bonds_alone": 0.059, "in_the_pure_crystal": 1.9}, "1.5 THz": {"by_the_defects": 1.3, "by_their_mass_alone": 0.41, "by_their_bonds_alone": 0.34, "in_the_pure_crystal": 2.6}, "2 THz": {"by_the_defects": 19, "by_their_mass_alone": 2.4, "by_their_bonds_alone": 1.9, "in_the_pure_crystal": 3.8}, "3 THz": {"by_the_defects": 73, "by_their_mass_alone": 28, "by_their_bonds_alone": 55, "in_the_pure_crystal": 22}, "4 THz": {"by_the_defects": 49, "by_their_mass_alone": 16, "by_their_bonds_alone": 31, "in_the_pure_crystal": 30}}}, "lowest_resonance": {"frequency_THz": 2.4}, "the_guest's_neighbours": [{"to": "4 Si", "distance_Å": 2.51, "stretching_constant_eV_per_Å2": 7.8}], "Ge's_neighbours_in_the_pure_crystal": [{"to": "4 Si", "distance_Å": 2.4, "stretching_constant_eV_per_Å2": 7.7}], "principal_stiffnesses_against_moving_that_atom_alone_eV_per_Å2": {"In": [11.2, 11.2, 11.2], "Ge in the pure crystal": [13.1, 13.1, 13.1]}}, "PBEsol": {"mean_conductivity_at_300_K_without_free_carriers_W_per_m_K": {"pure": 107, "1e17 per cm³": 107, "1e18 per cm³": 104, "1e19 per cm³": 89.6, "1e20 per cm³": 55.7, "1e21 per cm³": 26.2}, "defects_per_cm3_that_lower_it_by": {"a tenth": 4.8e+18, "half": 1.1e+20}, "with_1e20_defects_per_cm3": {"fall_at_300_K_percent": 48, "added_thermal_resistivity_at_300_K_m_K_per_kW": 8.6, "conductivity_at_300_K_with_part_of_the_scattering_W_per_m_K": {"the change of mass alone": 76.9, "the change of the bonds alone": 75.9}, "other_conductivities_W_per_m_K": {"at 200 K": {"pure": 168, "with_defects": 81.8}, "at 400 K": {"pure": 77.5, "with_defects": 43.4}, "at 600 K": {"pure": 48.1, "with_defects": 30.6}, "with boundaries that limit free paths to 20 nm, at 300 K": {"pure": 9.7, "with_defects": 7.68}, "with boundaries that limit free paths to 100 nm, at 300 K": {"pure": 26.1, "with_defects": 16.1}, "with boundaries that limit free paths to 1000 nm, at 300 K": {"pure": 61.0, "with_defects": 30.1}}, "below_which_half_of_the_heat_is_carried_by_relaxation_times_at_300_K": {"frequency_THz": {"pure": 1.9}, "free_path_nm": {"pure": 840}}, "mean_scattering_rates_of_phonons_at_300_K_per_ns": {"0.5 THz": {"by_the_defects": 0.0099, "by_their_mass_alone": 0.0042, "by_their_bonds_alone": 0.0052, "in_the_pure_crystal": 0.9}, "1 THz": {"by_the_defects": 0.21, "by_their_mass_alone": 0.08, "by_their_bonds_alone": 0.084, "in_the_pure_crystal": 2.1}, "1.5 THz": {"by_the_defects": 2.5, "by_their_mass_alone": 0.61, "by_their_bonds_alone": 0.56, "in_the_pure_crystal": 2.7}, "2 THz": {"by_the_defects": 91, "by_their_mass_alone": 5.6, "by_their_bonds_alone": 8.1, "in_the_pure_crystal": 7.5}, "3 THz": {"by_the_defects": 52, "by_their_mass_alone": 20, "by_their_bonds_alone": 46, "in_the_pure_crystal": 34}, "4 THz": {"by_the_defects": 48, "by_their_mass_alone": 14, "by_their_bonds_alone": 36, "in_the_pure_crystal": 35}}}, "lowest_resonance": {"frequency_THz": 2.1}, "the_guest's_neighbours": [{"to": "4 Si", "distance_Å": 2.5, "stretching_constant_eV_per_Å2": 7.4}], "Ge's_neighbours_in_the_pure_crystal": [{"to": "4 Si", "distance_Å": 2.41, "stretching_constant_eV_per_Å2": 7.2}], "principal_stiffnesses_against_moving_that_atom_alone_eV_per_Å2": {"In": [10.4, 10.4, 10.4], "Ge in the pure crystal": [12.0, 12.0, 12.0]}}}, "agreement": "At 300 K, 1e20 of these defects per cm³ lower the mean conductivity by 51% in r²SCAN, 51% in HSE06 and 48% in PBEsol. So the methods agree closely on the added resistivity, whose largest value is 1.10 times the smallest. Beside that of the Ge that it replaces, the guest's mean stiffness is 14% lower in r²SCAN, 15% lower in HSE06 and 13% lower in PBEsol. In every method the changes of mass and of the bonds scatter about equally. The lowest resonance is at 2.4 THz in HSE06 and 2.1 THz in PBEsol, but r²SCAN has none in the range that was searched.", "structure": {"host": {"cell_in_Å": {"r²SCAN": {"a": 5.553}, "HSE06": {"a": 5.546}, "PBEsol": {"a": 5.56}}, "sites_in_r²SCAN": [["Ge", "4a", 0.0, 0.0, 0.0], ["Si", "4c", 0.25, 0.25, 0.25]], "starting_structure": "a calculated one from the Materials Project"}, "the_guest's_place_in_r²SCAN_as_fractions_of_the_cell": [0.0, 0.0, 0.0], "nearby_atoms_in_r²SCAN_in_Å_from_the_guest_with_x_along_a_and_y_in_the_plane_of_a_and_b": [["In", 0.0, 0.0, 0.0], ["Si", 1.45, 1.45, 1.46], ["Si", -1.45, -1.45, 1.45], ["Si", -1.46, 1.45, -1.45], ["Si", 1.45, -1.46, -1.45], ["Ge", 2.8, 2.8, 0.02], ["Ge", -2.8, -2.8, 0.02], ["Ge", -2.8, 0.02, -2.8], ["Ge", -0.02, 2.8, -2.8], ["Ge", 2.8, 0.02, 2.8], ["Ge", -0.02, -2.8, 2.8], ["Ge", 2.8, -2.8, -0.02], ["Ge", 0.02, -2.8, -2.8], ["Ge", 2.8, -0.02, -2.8], ["Ge", -2.8, 2.8, -0.02], ["Ge", -2.8, -0.02, 2.8], ["Ge", 0.02, 2.8, 2.8]]}, "notes": {"on all the methods": ["These values are for this defect alone, spread at random, with no clusters or precipitates. The higher concentrations may be far more than the crystal can dissolve.", "A charged defect comes with free carriers or with other defects that balance its charge, and their own scattering is left out, as is any heat that carriers conduct. For a shallow dopant, the free carriers can scatter more than the dopant does.", "Spin–orbit coupling is left out.", "In r²SCAN, the added resistivity at 1e20 per cm³ changes by 1.1% without the finest mesh of wavevectors, by relaxation times, and by 2.1% if the second neighbours' own force constants come from the strain alone.", "The real material's atoms are disordered, which scatters phonons strongly. This ordered model conducts much better, so a defect lowers its conductivity by a larger share.", "The pure crystal's own force constants and scattering rates were calculated once beforehand, in 105 core-hours, which the runs below leave out.", "VASP prints its BRMIX warning once in a charged cell's first, rough run, since that starts from neutral atoms' density. That one is harmless."]}, "run_times": ["r²SCAN relaxation in VASP, 2 runs (64 to 216 atoms): 257 to 937 s each on 32 vCPUs (AMD EPYC).", "r²SCAN relaxation in VASP (64 atoms): 43 s on 16 vCPUs (AMD EPYC).", "r²SCAN force constants in VASP (64 atoms): 463 s on 16 vCPUs (AMD EPYC).", "the change in the force constants, and the supercell's stability, 4 runs: 2 to 3 s each on 4 vCPUs (AMD EPYC, Intel Xeon).", "r²SCAN force constants in VASP, 2 runs (216 atoms): 872 to 998 s each on 32 vCPUs (AMD EPYC, Intel Xeon).", "the T-matrix, and the Boltzmann equation in phono3py, 3 runs: 281 to 405 s each on 16 vCPUs (AMD EPYC, Intel Xeon).", "the scattering's phase shifts, for any resonances, 3 runs: 81 to 89 s each on 16 vCPUs (AMD EPYC, Intel Xeon).", "HSE06 relaxation in VASP (64 atoms): 426 s on 16 vCPUs (AMD EPYC).", "HSE06 force constants in VASP (64 atoms): 1,165 s on 16 vCPUs (AMD EPYC).", "PBEsol relaxation in VASP (64 atoms): 51 s on 16 vCPUs (AMD EPYC).", "PBEsol force constants in VASP (64 atoms): 287 s on 16 vCPUs (AMD EPYC)."]}